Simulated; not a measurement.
{"film": "amorphous In–Ga–Zn oxide (In:Ga:Zn = 4:2:3)", "defect": "an oxygen vacancy", "method": "Plane-wave PAW DFT in VASP 6.6.1, with the potentials In_d, Ga_d_GW, Zn, O and H, at 450 eV, in a periodic amorphous cell of about 72 metal atoms, made self-consistent at the one k-point (¼, ¼, ¼). Each run begins with a rough one in PBEsol, which in a charged cell gives a BRMIX warning, as it starts from neutral atoms. Every run is a single point at a structure that r²SCAN relaxed in our DFT code, in a cell that a learned potential had quenched. A defect's structure is a minimum from a search about one site. It needn't be the lowest there, nor its charge the stable one. The cell has one defect for about 100 O, and a uniform background cancels any charge. Its O are matched to the perfect film's by the least movement, which also names any vacant site, and a distance from the defect is from the nearest of that site and its H. r²SCAN and LAK are meta-GGAs, and HSE06 is a screened hybrid. A hyperfine coupling, as ESR or ENDOR sees it, is between the cell's one unpaired electron and a nucleus, with the atoms at rest, scalar relativity and no spin–orbit coupling. It has an isotropic (Fermi contact) part and a dipolar one, and its principal values include both. The core's polarisation is included for O, and left out for the metals. The nuclear g-factors are 5.586 for ¹H, −0.758 for ¹⁷O, 1.231 for ¹¹⁵In, 1.344 for ⁶⁹Ga and 0.350 for ⁶⁷Zn, from PySCF's table. An atom's spin is that within its own sphere, so the atoms' spins add up to less than one, and H's small sphere holds only about 37% of a neutral H atom's. The spread is the share of the atoms over which the spin lies, by the participation ratio of their spins' sizes. The pattern's standard deviation is that in field of all the ESR lines together, resolved splittings included, from the couplings of all the cell's In, Ga and H, taken as those isotopes, over all directions, at a g of 2 and in a much greater field. It isn't one line's width, and where one nucleus gives most of it, ESR may see separate lines. In, Ga and Zn count as bonded to O within 2.65, 2.35 and 2.5 Å, and to H within 2.45, 2.2 and 2.25, and H to O within 1.3.", "film's_making": "The film is modelled by 6 cubic, periodic and stoichiometric cells of 168 atoms, with no surface and no hydrogen of their own. A learned potential cooled each from a melt, at 10 K/ps from 1,900 to 700 K, at no pressure. 2 more of this film's cells were dropped for beginning to crystallise. r²SCAN relaxed the cells to zero pressure, though a cube keeps a shear stress of about 1 GPa, and aged them: it put a vacancy (neutral, and +2) or a proton at each O, or a hydride beside each metal atom, relaxed, undid that and relaxed again, and kept any form that was over 0.04 eV lower with no O–O or metal–metal bond. A wider search can still find lower ones. A sputtered or ALD film isn't made so, and its structure may differ.", "known_errors": "Such a form is almost never the stable one, and many sites have none. Of about 2,100, 99% lay over the mean of the two neighbouring charges in HSE06, and a neutral H atom by 1.7 to 3.2 eV. In eight small radicals in r²SCAN, each element's largest principal values were on average within 3% of those of PySCF with all electrons. In another, whose spin lies in a p orbital of O, r²SCAN's isotropic part there was 50% too large, and HSE06's 4%. At a Zn with spin in its d shell, the core's term that is left out can exceed the isotropic coupling. In six defects' cells in r²SCAN, four k-points moved the largest isotropic coupling by at most 3%, though in three the gap closed, so a larger cell, which wasn't tried, might not hold the electron so. LAK's and HSE06's values are at r²SCAN's structure, and would differ at their own. No second code has repeated a film.", "lab_check": "Against the largest principal values at ten nuclei, of interstitial Zn in ZnSe, H in CaF₂, muonium in MgO and the radicals ZnH, GaO and InO, HSE06's median miss was 5%, with eight within 30%, which passes our bars of 15% and three quarters. r²SCAN's was 5%, and LAK's 6%. But the only Ga and In among them, in GaO and InO, were 46 and 68% too small in HSE06, 30 and 44% in r²SCAN, and 10 and 12% in LAK. We found no measured coupling of a vacancy, or in a film.", "series": "Hyperfine couplings: oxygen vacancies in amorphous In–Ga–Zn oxide (In:Ga:Zn = 4:2:3)", "cell": {"name": "cell 3, site 147", "atoms_with_no_defect": "In32 Ga16 Zn24 O96", "side_Å": 13.0, "film's_density_g/cm³": 6.04}, "charge": "+1", "metals_about_the_vacant_site_in_the_perfect_film": "InGaZn", "atoms_within_4_Å_of_the_defect_or_described_below,_by_their_numbers_in_this_cell,_xyz_in_Å": "the vacant site: 0.00 0.00 0.00; Ga 41: -1.36 -1.03 -0.24; In 23: 1.94 -0.05 -1.30; Zn 68: -0.72 2.09 1.04; O 119: 2.35 0.89 0.54; O 152: -2.58 -0.33 0.91; O 122: -2.04 -0.57 -1.92; In 4: 1.49 -0.01 2.47; O 134: -0.11 1.31 2.64; O 130: 0.37 2.96 -0.12; O 83: 0.83 0.56 -2.96; O 142: -1.18 -2.84 -0.59; Zn 64: -1.13 0.93 -2.82; O 154: 2.15 -2.11 -1.22; O 126: 0.34 -1.54 3.24; O 163: 2.90 -1.44 1.93; O 133: -2.43 2.50 1.77; Zn 48: -3.63 1.29 0.91; In 9: 2.33 3.19 0.56; In 25: -1.96 -2.90 -2.63; Zn 51: -3.63 -1.44 2.09", "about_this_form": ["In r²SCAN this form's highest filled level lies over the conduction edge or within 0.6 eV of it, so in a larger cell the band may take its electrons."], "electrons": "one more than O²⁻, OH⁻, H⁻ and H₂ need", "spin's_spread": {"r²SCAN": 0.046, "LAK": 0.045, "HSE06": 0.038}, "atom_with_the_most_spin_in_its_sphere": {"r²SCAN": "Ga 41", "LAK": "Ga 41", "HSE06": "Ga 41"}, "nuclei,_which_are_any_H_and_the_atoms_with_the_most_spin_or_contact_density": [{"nucleus": "⁶⁹Ga of atom 41", "neighbours": "O at 1.82, 1.85 and 1.87 Å; nearest metal In at 3.10 Å", "from_the_defect_Å": 1.72, "in_the_perfect_film": "O at 1.82, 1.83, 1.84 and 1.88 Å; nearest metal In at 3.04 Å", "moved_from_there_Å": 0.11, "spin_in_s,_p_and_d": {"r²SCAN": "0.088 0.092 0.007", "LAK": "0.091 0.090 0.006", "HSE06": "0.091 0.095 0.010"}, "isotropic_coupling_MHz": {"r²SCAN": 1706, "LAK": 1768, "HSE06": 1738}, "principal_values_MHz": {"r²SCAN": [1644, 1647, 1826], "LAK": [1702, 1705, 1898], "HSE06": [1673, 1677, 1864]}}, {"nucleus": "¹⁷O of atom 122", "neighbours_(and_how_many_O_each_metal_has)": "Ga at 1.87 Å (3 O), Zn at 1.97 Å (4 O), Zn at 2.01 Å (4 O), In at 2.44 Å (6 O)", "from_the_defect_Å": 2.86, "in_the_perfect_film": "Ga at 1.88 Å (4 O), Zn at 1.97 Å (4 O), Zn at 2.00 Å (4 O), In at 2.34 Å (6 O)", "moved_from_there_Å": 0.13, "spin_in_s,_p_and_d": {"r²SCAN": "0.005 0.049 0.000", "LAK": "0.005 0.053 0.000", "HSE06": "0.005 0.048 0.000"}, "isotropic_coupling_MHz": {"r²SCAN": -41.5, "LAK": -43.2, "HSE06": -43.2}, "principal_values_MHz": {"r²SCAN": [-31.4, -31.7, -61.4], "LAK": [-33.1, -33.5, -62.9], "HSE06": [-33.0, -33.5, -63.2]}}, {"nucleus": "¹⁷O of atom 152", "neighbours_(and_how_many_O_each_metal_has)": "Ga at 1.82 Å (3 O), Zn at 1.93 Å (4 O), Zn at 1.93 Å (4 O)", "from_the_defect_Å": 2.76, "in_the_perfect_film": "Ga at 1.82 Å (4 O), Zn at 1.91 Å (4 O), Zn at 1.92 Å (4 O)", "moved_from_there_Å": 0.29, "spin_in_s,_p_and_d": {"r²SCAN": "0.007 0.044 0.000", "LAK": "0.007 0.049 0.000", "HSE06": "0.008 0.044 0.000"}, "isotropic_coupling_MHz": {"r²SCAN": -64.7, "LAK": -65.9, "HSE06": -66.6}, "principal_values_MHz": {"r²SCAN": [-55.5, -55.8, -82.9], "LAK": [-56.5, -56.7, -84.4], "HSE06": [-57.1, -57.6, -85.2]}}, {"nucleus": "¹¹⁵In of atom 23", "neighbours": "O at 2.07, 2.09, 2.11 and 2.18 Å; nearest metal Zn at 3.25 Å", "from_the_defect_Å": 2.33, "in_the_perfect_film": "O at 2.08, 2.12, 2.14, 2.18 and 2.29 Å; nearest metal Zn at 3.30 Å", "moved_from_there_Å": 0.16, "spin_in_s,_p_and_d": {"r²SCAN": "0.010 0.006 0.005", "LAK": "0.007 0.004 0.006", "HSE06": "0.011 0.007 0.005"}, "isotropic_coupling_MHz": {"r²SCAN": 300, "LAK": 215, "HSE06": 302}, "principal_values_MHz": {"r²SCAN": [287, 288, 326], "LAK": [200, 201, 242], "HSE06": [287, 288, 332]}}, {"nucleus": "⁶⁷Zn of atom 51", "neighbours": "O at 1.87, 1.93, 2.01 and 2.03 Å; nearest metal Zn at 2.97 Å", "from_the_defect_Å": 4.43, "in_the_perfect_film": "O at 1.87, 1.91, 1.99 and 2.03 Å; nearest metal Zn at 3.01 Å", "moved_from_there_Å": 0.06, "spin_in_s,_p_and_d": {"r²SCAN": "0.003 0.002 0.002", "LAK": "0.003 0.002 0.002", "HSE06": "0.003 0.002 0.001"}, "isotropic_coupling_MHz": {"r²SCAN": 12.0, "LAK": 10.8, "HSE06": 11.2}, "principal_values_MHz": {"r²SCAN": [11.2, 11.3, 13.4], "LAK": [10.0, 10.1, 12.2], "HSE06": [10.5, 10.6, 12.4]}}, {"nucleus": "¹¹⁵In of atom 25", "neighbours": "O at 2.11, 2.12, 2.19, 2.21, 2.25 and 2.44 Å; nearest metal Ga at 3.10 Å", "from_the_defect_Å": 4.38, "in_the_perfect_film": "O at 2.11, 2.12, 2.20, 2.21, 2.26 and 2.34 Å; nearest metal Ga at 3.04 Å", "moved_from_there_Å": 0.01, "spin_in_s,_p_and_d": {"r²SCAN": "0.002 0.000 0.000", "LAK": "0.002 0.000 0.000", "HSE06": "0.002 0.000 0.000"}, "isotropic_coupling_MHz": {"r²SCAN": 56.1, "LAK": 42.8, "HSE06": 54.2}, "principal_values_MHz": {"r²SCAN": [55.3, 55.4, 57.7], "LAK": [42.0, 42.1, 44.4], "HSE06": [53.3, 53.4, 56.0]}}], "ESR_pattern's_standard_deviation_mT": {"whole": {"r²SCAN": 75.5, "LAK": 74.4, "HSE06": 76.6}, "without_the_nucleus_that_adds_most": {"r²SCAN": 32.5, "LAK": 23.2, "HSE06": 32.2}}, "run_times": ["r²SCAN single point with spin, and hyperfine couplings, in VASP (167 atoms): 1,784 s on 16 vCPUs (Intel Xeon).", "LAK single point with spin, and hyperfine couplings, in VASP (167 atoms): 1,933 s on 16 vCPUs (Intel Xeon).", "HSE06 single point with spin, and hyperfine couplings, in VASP (167 atoms): 3,810 s on 32 vCPUs (Intel Xeon)."]}